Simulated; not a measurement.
{"formula": "EuRu4Sb12", "space_group": "Im-3", "property": "cell", "units": {"volume": "Å³ per atom", "a": "Å"}, "notes": ["A calculated cell leaves out zero-point and thermal expansion, unless its method names them.", "The starting structure is a calculated one from the Materials Project, with 17 atoms in the primitive cell.", "Each ground state has the lowest of a few collinear magnetic orders, which needn't be the real crystal's.", "A method without structure_from relaxed the crystal itself. Its time sums all of its runs on this crystal, with any search of magnetic orders. A method with structure_from starts from that ground state, whose runs its time leaves out, and so does one with relaxed_again_from, which then relaxes the crystal by its own method. Runs on elements and free atoms, which many crystals share, are mostly left out too. Machines differ, so like runs' times can differ severalfold. K-points are counted before symmetry."], "notes_on_several_methods": [{"methods": ["r²SCAN", "r²SCAN+D3", "r²SCAN+D4", "r²SCAN+rVV10"], "note": "r²SCAN puts Eu's filled 4f levels too high, which narrows the gap of a compound of divalent Eu or closes it, and its volume can be 5% too small. It also binds trivalent Eu too weakly, by about 0.6 eV for each Eu atom beyond its usual error, in our test against measurement."}], "calculated": {"the local density approximation": [{"method": "LDA", "program": "our DFT code", "values": {"volume": 22.95, "a": 9.207}, "magnetic_order": "ferromagnetic, undecided", "vCPU_hours": 0.62, "longest_run": "Our DFT code, LDA single point (17 atoms, 128 k-points, spin-polarised, light settings): 56 s on 4 vCPUs (Intel Xeon)"}], "GGAs": [{"method": "BLYP", "program": "our DFT code", "values": {"volume": 26.05, "a": 9.604}, "magnetic_order": "ferromagnetic, undecided", "vCPU_hours": 0.7, "longest_run": "Our DFT code, BLYP single point (17 atoms, 6×6×6 k-mesh, spin-polarised): 50 s on 4 vCPUs (Intel Xeon)"}, {"method": "PBE", "program": "our DFT code", "values": {"volume": 24.42, "a": 9.399}, "magnetic_order": "ferromagnetic, undecided", "vCPU_hours": 0.59, "longest_run": "Our DFT code, PBE single point (34 atoms, 64 k-points, spin-polarised, light settings): 38 s on 16 vCPUs (Intel Xeon)"}, {"method": "PBEsol", "program": "our DFT code", "notes": ["PBEsol puts Eu's filled 4f levels too high, which narrows the gap of a compound of divalent Eu or closes it, and its volume can be 10% too small."], "values": {"volume": 23.43, "a": 9.27}, "magnetic_order": "ferromagnetic, undecided", "vCPU_hours": 0.95, "longest_run": "Our DFT code, PBEsol single point (34 atoms, 64 k-points, spin-polarised, light settings): 82 s on 16 vCPUs (AMD EPYC)"}, {"method": "revPBE", "program": "our DFT code", "values": {"volume": 24.78, "a": 9.444}, "magnetic_order": "ferromagnetic, undecided", "vCPU_hours": 0.52, "longest_run": "Our DFT code, revPBE single point (17 atoms, 6×6×6 k-mesh, spin-polarised): 43 s on 4 vCPUs (Intel Xeon)"}, {"method": "RPBE", "program": "our DFT code", "values": {"volume": 24.92, "a": 9.463}, "magnetic_order": "ferromagnetic, undecided", "vCPU_hours": 0.56, "longest_run": "Our DFT code, RPBE single point (34 atoms, 108 k-points, spin-polarised): 35 s on 16 vCPUs (AMD EPYC)"}], "GGAs with dispersion forces": [{"method": "PBE+D3", "program": "our DFT code", "values": {"volume": 23.52, "a": 9.283}, "magnetic_order": "ferromagnetic, undecided", "vCPU_hours": 0.52, "longest_run": "Our DFT code, PBE+D3 single point (34 atoms, 64 k-points, spin-polarised, light settings): 38 s on 16 vCPUs (Intel Xeon)"}, {"method": "revPBE+D3", "program": "our DFT code", "values": {"volume": 23.12, "a": 9.229}, "magnetic_order": "antiferromagnetic, undecided", "vCPU_hours": 0.76, "longest_run": "Our DFT code, revPBE+D3 single point with band energies (34 atoms, 128 k-points, bands at 32 k-points, spin-polarised): 44 s on 16 vCPUs (AMD EPYC)"}], "meta-GGAs": [{"method": "LAK", "program": "VASP 6.6.1", "values": {"volume": 25.29, "a": 9.51}, "magnetic_order": "ferromagnetic, undecided"}, {"method": "r²SCAN", "program": "our DFT code", "values": {"volume": 23.97, "a": 9.341}, "magnetic_order": "ferromagnetic, undecided", "vCPU_hours": 0.98, "longest_run": "Our DFT code, r²SCAN single point (17 atoms, 108 k-points, spin-polarised, light settings): 72 s on 4 vCPUs (Intel Xeon)"}, {"method": "r²SCAN+D3", "program": "our DFT code", "values": {"volume": 23.57, "a": 9.289}, "magnetic_order": "ferromagnetic, undecided", "vCPU_hours": 0.9, "longest_run": "Our DFT code, r²SCAN+D3 single point with band energies (17 atoms, 6×6×6 k-mesh, bands at 35 k-points, spin-polarised): 41 s on 16 vCPUs (Intel Xeon)"}, {"method": "r²SCAN+D4", "program": "our DFT code", "values": {"volume": 23.72, "a": 9.308}, "magnetic_order": "ferromagnetic, undecided", "vCPU_hours": 0.96, "longest_run": "Our DFT code, r²SCAN+D4 single point (34 atoms, 64 k-points, spin-polarised, light settings): 95 s on 16 vCPUs (Intel Xeon)"}, {"method": "r²SCAN+rVV10", "program": "our DFT code", "values": {"volume": 23.69, "a": 9.304}, "magnetic_order": "ferromagnetic, undecided", "vCPU_hours": 0.93, "longest_run": "Our DFT code, r²SCAN+rVV10 single point with band energies (17 atoms, 6×6×6 k-mesh, bands at 35 k-points, spin-polarised): 41 s on 16 vCPUs (Intel Xeon)"}], "hybrid functionals": [{"method": "B3LYP", "program": "our DFT code", "values": {"volume": 24.89, "a": 9.458}, "magnetic_order": "ferromagnetic, undecided", "vCPU_hours": 7.4, "longest_run": "Our DFT code, B3LYP relaxation (17 atoms, 2×2×2 k-mesh, spin-polarised, 5 steps): 6.2 min on 16 vCPUs (Intel Xeon)"}, {"method": "HSE06", "program": "our DFT code", "values": {"volume": 23.54, "a": 9.284}, "magnetic_order": "ferromagnetic, undecided", "vCPU_hours": 5.9, "longest_run": "Our DFT code, HSE06 single point (17 atoms, 2×2×2 k-mesh, spin-polarised): 4.0 min on 16 vCPUs (AMD EPYC)"}, {"method": "HSE06+D3", "program": "our DFT code", "values": {"volume": 22.5, "a": 9.146}, "magnetic_order": "ferromagnetic, undecided", "vCPU_hours": 5.6, "longest_run": "Our DFT code, HSE06+D3 relaxation (17 atoms, 2×2×2 k-mesh, spin-polarised, 6 steps): 6.3 min on 16 vCPUs (Intel Xeon)"}, {"method": "HSEsol", "program": "our DFT code", "values": {"volume": 22.98, "a": 9.211}, "magnetic_order": "ferromagnetic, undecided", "vCPU_hours": 16, "longest_run": "Our DFT code, HSEsol relaxation (34 atoms, 4 k-points, spin-polarised, 7 steps): 19 min on 32 vCPUs (Intel Xeon)"}, {"method": "PBE0", "program": "our DFT code", "values": {"volume": 23.51, "a": 9.28}, "magnetic_order": "ferromagnetic, undecided", "vCPU_hours": 6.9, "longest_run": "Our DFT code, PBE0 relaxation (17 atoms, 2×2×2 k-mesh, spin-polarised, 6 steps): 6.2 min on 16 vCPUs (Intel Xeon)"}, {"method": "r²SCAN0", "program": "our DFT code", "values": {"volume": 23.33, "a": 9.257}, "magnetic_order": "ferromagnetic, undecided", "vCPU_hours": 5.8, "longest_run": "Our DFT code, r²SCAN0 relaxation (17 atoms, 2×2×2 k-mesh, spin-polarised, 6 steps): 4.5 min on 16 vCPUs (AMD EPYC)"}, {"method": "r²SCANh", "program": "our DFT code", "values": {"volume": 23.71, "a": 9.307}, "magnetic_order": "ferromagnetic, undecided", "vCPU_hours": 4.9, "longest_run": "Our DFT code, r²SCANh relaxation (17 atoms, 2×2×2 k-mesh, spin-polarised, 5 steps): 4.9 min on 16 vCPUs (AMD EPYC)"}]}, "without_a_value": [{"methods": ["SCAN in VASP"], "why": "Our set-up doesn't run it."}, {"methods": ["AM05 in VASP", "BEEF-vdW in VASP", "vdW-DF2 in VASP", "rev-vdW-DF2 in VASP", "optB86b-vdW in VASP", "optB88-vdW in VASP", "vdW-DF-cx in VASP", "vdW-DF3-opt2 in VASP", "rVV10 in VASP", "r²SCAN in VASP"], "why": "It gave no result. The electrons did not reach self-consistency."}, {"methods": ["revTPSS in VASP"], "why": "Our set-up doesn't run it."}, {"methods": ["MS2 in VASP"], "why": "Our set-up doesn't run it."}, {"methods": ["OFR2 in VASP"], "why": "Our set-up doesn't run it."}]}